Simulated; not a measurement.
{"formula": "AuGaSe2", "space_group": "Cc", "property": "effective masses", "method": {"name": "r²SCAN+rVV10 without spin–orbit coupling or phonons, as the bare bands' conductivity masses, averaged over each edge's carriers at 300 K", "program": "The DFT code and BoltzTraP2 26.3.1", "known_error": "In our tests against HSE06 with spin–orbit coupling, r²SCAN's mean masses were 8% off for the electrons of 12 semiconductors and 13% off for the holes of nine, which were mostly too light."}, "notes": ["A carrier's mass is the harmonic mean over directions.", "The distance to the next band is the least at one k-point, among the states within 0.1 eV of the edge.", "Spin–orbit coupling on its heavy atoms can change the masses markedly.", "Coordinates of k are in the reciprocal axes of the conventional cell.", "The remaining notes are on the crystal's structure and ground state.", "The gap in r²SCAN+rVV10 is typically 20 to 30% too narrow, by our tests."], "values": {"electron_mass_mₑ": 0.29, "electron_masses_by_direction_mₑ": {"at 8° from the normal to the bc plane": 0.22, "at 8° from c": 0.33, "along b": 0.34}, "electron_density_of_states_mass_mₑ": 0.43, "effective_density_of_conduction_states_at_300_K_per_cm3": 7.2e+18, "conduction_bottom_at": "near k = (0, 0.15, 0)", "distance_to_the_next_conduction_band_eV": 0.08, "hole_mass_mₑ": 0.42, "hole_masses_by_direction_mₑ": {"along c": 0.27, "along b": 0.35, "normal to the bc plane": 1.9}, "hole_density_of_states_mass_mₑ": 0.55, "effective_density_of_valence_states_at_300_K_per_cm3": 1e+19, "valence_top_at": "zone-boundary point k = (0, 1, 0)", "distance_to_the_next_valence_band_eV": 0.99}, "structure": {"cell": {"a": 9.032, "b": 8.814, "c": 6.415, "beta": 131.82}, "sites": [["Au", "4a", 0, 0.0166, 0], ["Ga", "4a", 0.0891, 0.3811, 0.4598], ["Se", "4a", 0.1682, 0.3662, 0.1684], ["Se", "4a", 0.2617, 0.1699, 0.794]], "relaxed_in": "r²SCAN+rVV10", "starting_structure": "a calculated one, made by putting other elements into a structure from the Materials Project or the Crystallography Open Database and relaxing it with the learned potential PET-OMat"}, "ground_state": {"method": "r²SCAN+rVV10", "program": "dft", "energy_above_hull_meV_per_atom": 43, "magnetic_order": "none"}, "run_times": {"this_property": ["r²SCAN+rVV10 single point with band energies (8 atoms, 48 k-points, bands at 84 k-points): 26 s on 4 vCPUs (AMD EPYC).", "r²SCAN+rVV10 single point with band energies, 4 runs (8 atoms, 48 k-points): from 17 s (bands at 258 k-points) to 22 s (bands at 320 k-points) on 16 vCPUs (AMD EPYC), summing to 78 s.", "BoltzTraP2, band interpolation and Boltzmann transport (8 atoms, 3 bands, 590 irreducible k-points): 7 s on 4 vCPUs (AMD EPYC).", "Together these used 23 vCPU-minutes."]}}